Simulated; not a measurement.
{"formula": "CrMn2Ir", "space_group": "P4/mmm", "property": "orbital make-up of the electronic states", "method": {"name": "r²SCAN, with Löwdin's projections of the states", "program": "our DFT code", "known_error": "In our tests on 61 crystals, our DFT code and VASP agreed within 0.05 eV on a centre and 1 point on a share nine times in ten, but another choice of orbitals often changes a share by 10 to 60% of itself, and typically moves a centre by 0.1 eV, or by 0.3 for an early metal's d and 0.7 for a metal's p."}, "notes": ["Our DFT code projects the states on free atoms' orbitals, made orthogonal by Löwdin's method, and our own script averages over energy, so counts and shares are approximate.", "A shell's centre is the mean energy of the middle 80% of its filled states, over all its element's atoms, and its marks are the means around their 10% and 90% points. Its count includes its share of the bonds, so a formally empty shell has one too.", "Energies are from the Fermi level, and states are counted down to −12 eV, or −17 for Cr 3d. A shell may have gaps between its marks, so its centre is a mean and needn't be a level. Weight in a distant band can pull a mark far out, and the centre too.", "Densities of states are of both spins, and are converged to about 5%, except beside narrow peaks and in dips. Those at the Fermi level are averaged over about 0.1 eV, so beside a steep edge they take in its tail.", "The rest of the states lies in shells that aren't named, such as most elements' outer s, or in no orbital, as between the atoms. Most metals' empty p shells aren't projected on, so their neighbours' counts and shares take in part of that weight.", "These states are calculated without spin–orbit coupling, which would split Ir 5d.", "The remaining notes are on the crystal's structure and ground state.", "r²SCAN puts the magnetic metals Cr, Fe and Co too low in energy beside many of their compounds, so one that has been made can seem unstable, most of all where that element is among its competing phases.", "r²SCAN can give a metal moments that are too large, or that the real one lacks, and can choose the wrong order.", "r²SCAN's large moments on Mn made several metals' volumes over 5% too large in our tests."], "caution": "The crystal's structure or ground state is in some doubt; see the notes after the results.", "values": {"filled_shells": {"Cr 3d": {"electrons_per_atom": 5.0, "centre_eV": -2.66, "lower_mark_eV": -4.5, "upper_mark_eV": -1.2}, "Mn 3d": {"electrons_per_atom": 5.5, "centre_eV": -3.16, "lower_mark_eV": -4.9, "upper_mark_eV": -1.4}, "Ir 5d": {"electrons_per_atom": 8.2, "centre_eV": -3.18, "lower_mark_eV": -5.1, "upper_mark_eV": -1.3}}, "states_at_the_fermi_level_per_eV_per_atom": 0.31, "mean_states_per_eV_per_atom_in_ranges_from_the_fermi_level": {"−1.5 to 0 eV": 0.58, "−0.3 to 0 eV": 0.36, "0 to 0.3 eV": 0.31, "0 to 1.5 eV": 0.76}, "shares_at_the_fermi_level_percent": {"Cr 3d": 25, "Mn 3d": 24, "Ir 5d": 21, "the rest": 30}, "states_at_the_fermi_level_per_eV_per_atom_of_its_element": {"Cr 3d": 0.31, "Mn 3d": 0.15, "Ir 5d": 0.26}}, "structure": {"cell": {"a": 4.133, "c": 3.282}, "sites": [["Cr", "1a", 0, 0, 0], ["Mn", "2e", 0, 0.5, 0.5], ["Ir", "1c", 0.5, 0.5, 0]], "relaxed_in": "r²SCAN", "starting_structure": "a calculated one from the Alexandria database"}, "ground_state": {"method": "r²SCAN", "program": "our DFT code", "energy_above_hull_meV_per_atom": 7, "magnetic_order": "ferrimagnetic"}, "notes_on_the_results": {"notes": ["Within 1.5 eV of the Fermi level the density of states, per eV and atom and averaged over about 0.1 eV, is highest (1.59) at the lower end of that range. Within 1.5 eV of the Fermi level it is lowest (0.31) at +0.05 eV.", "The remaining notes are on the crystal's structure and ground state.", "The crystal's relaxation moved far from the starting structure.", "The crystal lies 7 meV per atom above another structure of this formula, one built by analogy with a form of CrMn₂Co, in space group Fm-3m."]}, "run_times": {"this_property": ["Our DFT code, r²SCAN single point with density of states (4 atoms, 891 k-points, 5,120-point k-mesh for the density of states, spin-polarised): 53 s on 4 vCPUs (AMD EPYC)."]}}